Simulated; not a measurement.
{"material": "amorphous SiO₂/largely crystalline HfO₂ with an oxide layer of 50% Ce and 50% Mg", "family": "dipole layers between amorphous silica and largely crystalline hafnia", "design": {"dopant": "Ce", "codopant": "Mg", "share": 50}, "added_cations_1e14_per_cm2": {"Ce": 3.63, "Mg": 3.63}, "method": "Learned potentials made this structure. NEP89 quenched the two films, and PET-MAD relaxed them, and then, with every mass set to 25 u, melted the middle of the stack at 5000 K, held it at 3200 K for 4.5 ps, cooled it to 1400 K in 9 ps and then to 100 K, and relaxed it. r²SCAN at 500 eV (PAW, Γ point, dipole correction) then relaxed it for up to 12 steps, towards 0.12 eV/Å. Atoms tagged 0 stayed where the potentials put them, and those tagged 2 moved as one body. The undoped stacks' and crystalline oxides' values were calculated beforehand in the DFT code, with the same PAW files. A threshold shift is the vacuum step of a blank, which is the same stack with a layer of HfO₂, less this stack's.", "check_against_measurements": "This method missed its check: for six elements, differences between mean shifts were 0.32 V off, where 0.25 was allowed and predicting no change gives 0.44. That supports a large change's direction, and not its size. The other quantities are unchecked. No measured shift was compared for Ce.", "limits": "There is no silicon channel, gate metal or fixed charge, and the layer was put at the interface by hand. The potentials have no explicit long-range electrostatics. PET-MAD's energies favour large dipoles more than r²SCAN's do, so it probably exaggerates differences between layers. The slab's free faces can set its gap. The melt's height is fixed by an assumed volume for each oxide, which the added thickness mostly repeats.", "note": "This is one small glass. Its step scatters from glass to glass by 0.6 to 1.2 V, depending on the layer, so only the mean of many is a prediction. A state's shares are as the DFT code divides it among the atoms, and another division would give other shares.", "zero_of_the_shifts": "The blank only adds HfO₂ to HfO₂, which should shift nothing, yet its vacuum step lies 0.26 ± 0.05 V from that of the stack with no layer, for an unknown cause. So the zero of these shifts is unsure by about that much, and those from the blank were mostly more negative than the measured ones.", "threshold_shift_of_all_cells_V": {"mean": -0.422, "standard_error": 0.064, "cells": 125, "mean_from_the_stack_with_no_layer": -0.147}, "left_out_of_the_mean_because": "the gap was under 0.2 eV", "r2SCAN": {"vacuum_step_hafnia_less_silica_eV": 1.224, "slab_gap_eV": 0.058, "highest_filled_state_shares": {"O": 0.94, "Si": 0.0, "Hf": 0.06, "Mg": 0.0, "Ce": 0.0}, "lowest_empty_state_shares": {"O": 0.04, "Si": 0.0, "Hf": 0.0, "Mg": 0.0, "Ce": 0.96}, "threshold_shift_V": -1.678, "largest_force_left_eV_per_angstrom": 0.106, "dopants": {"Ce": {"effective_coordination_number": 5.7, "oxygen_bond_angstrom": 2.257, "share_of_its_oxygens_on_Si": 0.55, "share_of_its_oxygens_on_Hf": 0.59}, "Mg": {"effective_coordination_number": 3.88, "oxygen_bond_angstrom": 2.023, "share_of_its_oxygens_on_Si": 0.69, "share_of_its_oxygens_on_Hf": 0.38}}, "Si_O_Si_bridges": 37, "oxygens_on_one_Si": 22, "O_O_bonds": 0}, "structure_from_the_learned_potentials": {"cell_angstrom": [10.5, 10.5, 29.0], "elements": "O O Si Si Si O O O Si O O Si O O Si O Si O Si Si O O O O O Si O Si O O O O Si O Si Si O O Si O O O O Si O O O O O O Si O O Si O O O O O O Si O Si O Si Si O O O Si Si O O O O O O O Hf O O Hf O Hf O Hf Hf O Hf O Hf Hf O O Hf O O O Hf O O O O O O Hf O O Hf O O Hf O O Hf O Hf O Hf O Hf Hf Hf O Hf O Hf O O O Hf O O O O O O O O O Hf O O Hf O Mg Ce Ce O O O O Ce O O O Mg O Ce O Mg Mg O O", "tags": "11100011100110011011101000011110000000100010011110101111001111101011100022111121112122111221121122212221122111211111211112212211121212112211111211111111111111111111", "positions_angstrom": [[5.365, 9.603, 10.964], [9.508, 0.53, 10.896], [2.026, 5.293, 10.913], [5.177, 0.056, 6.94], [10.236, 8.836, 7.326], [8.065, 0.122, 8.64], [4.166, 1.24, 13.462], [1.397, 1.49, 10.533], [0.903, 2.361, 16.289], [1.141, 4.42, 7.72], [4.697, 5.555, 5.76], [10.139, 3.825, 12.265], [10.449, 1.084, 16.614], [2.021, 5.082, 5.355], [1.091, 3.98, 6.154], [7.79, 9.978, 13.189], [10.169, 4.993, 15.133], [6.965, 6.523, 6.903], [9.043, 9.962, 9.726], [6.078, 5.712, 9.407], [1.415, 6.371, 9.75], [5.476, 10.496, 8.503], [7.553, 6.441, 9.198], [4.266, 1.364, 6.541], [8.49, 2.088, 6.911], [3.159, 6.142, 5.886], [2.283, 10.496, 5.57], [5.388, 0.449, 10.06], [0.851, 4.286, 11.322], [3.98, 1.407, 10.101], [5.019, 6.812, 9.902], [9.384, 10.019, 6.53], [2.674, 8.983, 6.084], [4.204, 9.258, 6.661], [2.622, 1.268, 6.554], [8.585, 3.684, 6.567], [8.774, 4.814, 7.747], [2.877, 6.382, 7.473], [2.526, 0.722, 9.666], [6.706, 0.15, 6.334], [2.934, 7.616, 5.202], [1.292, 8.655, 6.915], [1.086, 0.02, 12.704], [8.154, 0.487, 7.061], [1.854, 2.555, 5.975], [8.189, 8.872, 10.453], [2.93, 4.563, 9.696], [4.528, 3.212, 18.882], [6.344, 4.665, 10.707], [9.471, 7.399, 7.134], [5.1, 2.511, 13.763], [7.084, 4.106, 5.976], [8.672, 3.794, 11.539], [0.382, 1.014, 11.697], [6.372, 1.56, 10.689], [7.118, 4.928, 13.381], [10.009, 3.853, 5.72], [5.543, 4.683, 8.123], [5.179, 7.4, 12.957], [2.847, 6.036, 12.052], [7.583, 4.968, 11.831], [8.624, 5.38, 15.553], [4.482, 8.337, 14.162], [2.164, 1.002, 8.113], [7.331, 5.915, 14.697], [2.068, 5.464, 8.536], [10.315, 2.248, 12.592], [2.657, 9.654, 9.988], [4.57, 3.724, 12.794], [8.352, 6.4, 7.766], [6.032, 5.204, 6.65], [10.206, 9.215, 8.907], [9.03, 3.087, 22.154], [1.524, 9.948, 21.535], [9.434, 1.399, 20.101], [10.424, 3.521, 15.717], [7.339, 8.625, 17.026], [9.622, 3.308, 18.217], [2.967, 8.348, 21.984], [10.342, 8.325, 19.877], [7.272, 4.095, 20.121], [2.508, 0.34, 14.097], [9.609, 8.431, 23.798], [5.48, 3.414, 20.759], [1.555, 1.353, 23.46], [2.736, 1.311, 21.797], [7.928, 9.322, 15.16], [4.584, 5.409, 20.856], [0.704, 9.504, 16.816], [3.784, 3.13, 21.95], [8.342, 1.168, 21.949], [3.142, 1.452, 18.482], [7.651, 7.448, 14.264], [6.466, 4.504, 22.694], [5.674, 10.152, 20.766], [1.398, 7.655, 17.664], [9.421, 6.781, 21.913], [6.868, 7.494, 23.725], [5.592, 6.368, 22.773], [2.193, 9.574, 15.561], [9.535, 9.923, 21.658], [1.16, 3.303, 21.66], [1.636, 8.399, 23.614], [6.465, 1.703, 21.234], [6.757, 6.357, 18.584], [0.281, 6.674, 23.374], [1.378, 6.563, 21.675], [1.62, 1.606, 20.064], [5.016, 7.038, 19.563], [9.716, 4.839, 20.223], [1.548, 4.778, 23.683], [8.278, 4.86, 18.569], [6.662, 0.536, 18.745], [9.478, 9.88, 18.231], [0.271, 10.314, 19.907], [7.433, 8.84, 20.229], [8.375, 4.991, 21.915], [7.238, 3.484, 17.208], [0.58, 3.4, 19.645], [5.193, 2.932, 15.331], [1.016, 6.791, 19.536], [2.678, 4.924, 21.974], [0.167, 3.136, 23.354], [4.14, 0.951, 20.11], [8.038, 8.291, 22.32], [9.551, 1.171, 23.642], [5.713, 9.99, 17.271], [9.505, 6.468, 18.299], [5.083, 8.982, 18.903], [7.034, 10.084, 22.318], [2.548, 6.529, 16.388], [9.571, 4.962, 23.695], [3.486, 9.173, 13.164], [5.052, 8.139, 21.536], [7.068, 6.59, 21.341], [1.897, 4.889, 19.714], [3.597, 6.514, 23.035], [3.963, 10.272, 22.222], [1.724, 10.347, 18.392], [9.774, 9.054, 15.505], [8.391, 8.116, 18.685], [5.44, 9.152, 15.169], [2.868, 7.666, 20.067], [0.343, 10.021, 23.248], [1.696, 2.796, 17.683], [4.175, 5.429, 13.877], [7.144, 8.217, 12.079], [5.031, 4.404, 17.057], [7.334, 0.63, 16.094], [3.332, 4.789, 15.789], [4.2, 0.71, 17.034], [3.994, 6.325, 17.891], [8.444, 1.458, 18.01], [3.567, 7.2, 14.852], [8.208, 6.41, 11.652], [0.787, 6.022, 15.558], [7.084, 2.479, 15.433], [10.111, 4.806, 13.512], [3.651, 8.103, 11.122], [6.702, 2.188, 13.504], [4.975, 3.104, 10.947], [7.668, 1.206, 12.169], [5.926, 5.723, 15.427], [1.925, 1.939, 15.124]]}, "structure_after_r2SCAN": {"cell_angstrom": [10.5, 10.5, 29.0], "elements": "O O Si Si Si O O O Si O O Si O O Si O Si O Si Si O O O O O Si O Si O O O O Si O Si Si O O Si O O O O Si O O O O O O Si O O Si O O O O O O Si O Si O Si Si O O O Si Si O O O O O O O Hf O O Hf O Hf O Hf Hf O Hf O Hf Hf O O Hf O O O Hf O O O O O O Hf O O Hf O O Hf O O Hf O Hf O Hf O Hf Hf Hf O Hf O Hf O O O Hf O O O O O O O O O Hf O O Hf O Mg Ce Ce O O O O Ce O O O Mg O Ce O Mg Mg O O", "tags": "11100011100110011011101000011110000000100010011110101111001111101011100022111121112122111221121122212221122111211111211112212211121212112211111211111111111111111111", "positions_angstrom": [[5.218, 9.444, 10.945], [9.358, 0.366, 10.98], [1.929, 5.16, 10.894], [5.177, 0.056, 6.94], [10.236, 8.836, 7.326], [8.065, 0.122, 8.64], [3.726, 0.848, 13.456], [1.269, 1.235, 10.529], [0.342, 1.866, 16.306], [1.141, 4.42, 7.72], [4.697, 5.555, 5.76], [10.074, 3.616, 12.234], [9.886, 0.58, 16.58], [2.021, 5.082, 5.355], [1.091, 3.98, 6.154], [7.458, 9.587, 13.228], [9.798, 4.569, 15.143], [6.965, 6.523, 6.903], [8.959, 9.861, 9.738], [6.081, 5.63, 9.424], [1.396, 6.332, 9.762], [5.476, 10.496, 8.503], [7.54, 6.384, 9.199], [4.266, 1.364, 6.541], [8.49, 2.088, 6.911], [3.159, 6.142, 5.886], [2.283, 10.496, 5.57], [5.282, 0.309, 10.079], [0.734, 4.171, 11.264], [3.881, 1.263, 10.13], [5.043, 6.704, 9.994], [9.384, 10.019, 6.53], [2.674, 8.983, 6.084], [4.204, 9.258, 6.661], [2.622, 1.268, 6.554], [8.585, 3.684, 6.567], [8.774, 4.814, 7.747], [2.877, 6.382, 7.473], [2.445, 0.579, 9.652], [6.706, 0.15, 6.334], [2.934, 7.616, 5.202], [1.292, 8.655, 6.915], [0.858, -0.293, 12.706], [8.154, 0.487, 7.061], [1.854, 2.555, 5.975], [8.048, 8.764, 10.394], [2.876, 4.5, 9.665], [3.907, 2.69, 18.837], [6.321, 4.476, 10.625], [9.471, 7.399, 7.134], [4.68, 2.097, 13.764], [7.084, 4.106, 5.976], [8.632, 3.537, 11.46], [0.27, 0.798, 11.725], [6.271, 1.39, 10.743], [6.9, 4.576, 13.215], [10.009, 3.853, 5.72], [5.543, 4.683, 8.123], [4.98, 7.241, 12.844], [2.735, 5.86, 12.056], [7.553, 4.71, 11.759], [8.234, 4.954, 15.464], [4.172, 7.937, 14.113], [2.164, 1.002, 8.113], [6.954, 5.48, 14.602], [2.068, 5.464, 8.536], [10.371, 2.084, 12.613], [2.608, 9.498, 9.864], [4.255, 3.353, 12.784], [8.352, 6.4, 7.766], [6.032, 5.204, 6.65], [10.206, 9.215, 8.907], [8.378, 2.528, 22.173], [0.872, 9.389, 21.554], [8.82, 0.861, 20.119], [9.94, 3.05, 15.654], [6.782, 8.15, 17.065], [9.05, 2.763, 18.186], [2.314, 7.789, 22.003], [9.74, 7.77, 19.887], [6.578, 3.548, 20.096], [2.153, -0.116, 14.231], [8.956, 7.872, 23.818], [4.812, 2.834, 20.756], [0.903, 0.794, 23.479], [2.084, 0.752, 21.816], [7.401, 8.87, 15.236], [3.944, 4.862, 20.85], [0.182, 8.993, 16.822], [3.132, 2.571, 21.969], [7.689, 0.609, 21.969], [2.545, 0.939, 18.493], [7.209, 7.044, 14.222], [5.813, 3.945, 22.714], [5.006, 9.625, 20.824], [0.892, 7.189, 17.664], [8.769, 6.222, 21.932], [6.215, 6.935, 23.744], [4.94, 5.809, 22.793], [1.675, 8.954, 15.539], [8.883, 9.364, 21.678], [0.507, 2.744, 21.68], [0.984, 7.84, 23.633], [5.822, 1.15, 21.273], [6.222, 5.829, 18.561], [-0.371, 6.115, 23.393], [0.726, 6.004, 21.694], [1.005, 1.07, 20.07], [4.584, 6.51, 19.676], [9.034, 4.215, 20.263], [0.895, 4.219, 23.702], [7.706, 4.31, 18.613], [6.041, 0.045, 18.78], [8.918, 9.356, 18.244], [-0.341, 9.771, 19.926], [6.792, 8.245, 20.207], [7.722, 4.432, 21.934], [6.669, 3.024, 17.231], [-0.037, 2.863, 19.671], [4.674, 2.491, 15.337], [0.496, 6.294, 19.517], [2.026, 4.365, 21.994], [-0.486, 2.577, 23.374], [3.533, 0.478, 20.15], [7.385, 7.732, 22.339], [8.898, 0.612, 23.661], [5.136, 9.467, 17.366], [8.952, 5.898, 18.317], [4.463, 8.454, 18.947], [6.382, 9.525, 22.337], [2.161, 6.217, 16.363], [8.919, 4.403, 23.714], [3.134, 8.779, 13.154], [4.399, 7.58, 21.556], [6.361, 6.039, 21.3], [1.251, 4.364, 19.72], [2.944, 5.955, 23.054], [3.31, 9.713, 22.241], [1.134, 9.834, 18.413], [9.229, 8.503, 15.56], [7.858, 7.563, 18.706], [5.027, 8.786, 15.17], [2.255, 7.164, 20.093], [-0.31, 9.462, 23.267], [1.118, 2.286, 17.705], [3.855, 4.958, 13.991], [7.011, 7.906, 12.008], [4.508, 3.96, 17.096], [6.834, 0.18, 16.136], [2.883, 4.433, 15.77], [3.585, 0.142, 17.038], [3.507, 5.869, 17.9], [7.875, 0.922, 18.046], [3.306, 6.77, 14.796], [8.195, 6.155, 11.654], [0.399, 5.559, 15.678], [6.569, 2.029, 15.509], [9.932, 4.543, 13.51], [3.5, 7.95, 11.116], [6.295, 1.783, 13.565], [4.926, 2.938, 10.991], [7.36, 0.829, 12.29], [5.531, 5.187, 15.257], [1.437, 1.419, 15.208]]}, "run_times": ["melt and quench of 2 cells with the learned potential PET-MAD, 64 runs (164 atoms): 2,116 to 5,305 s each on 4 vCPUs (AMD EPYC, Intel Xeon).", "r²SCAN relaxation, 128 runs (164 atoms): 418 to 20,547 s each on 16 vCPUs (AMD EPYC, Intel Xeon).", "HSE06 single point, 4 runs (164 atoms): 503 to 865 s each on 16 vCPUs (AMD EPYC, Intel Xeon)."]}